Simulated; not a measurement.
{"formula": "UNpFeIr", "space_group": "F-43m", "property": "magnetic ground state among collinear orders", "method": {"name": "r²SCAN", "program": "dft", "known_error": "On compounds of Ce, Yb and the actinides in our tests, it told rightly whether a magnet has a net moment or is an antiferromagnet in 29 of 41, and gave moments to 30 of 43 that have no magnetic order."}, "notes": ["The moments are spins alone, and a site's is that within a sphere whose radius is about 0.4 of its atom's shortest bond.", "The values with spin–orbit coupling rest on a further run, with no atom moved and the spins started along c. All the others leave it out. A small change in an actinide's spin doesn't show that the coupling matters little.", "The polarisation is averaged over about 0.1 eV.", "Moments that are too large can reverse the polarisation's sign, as they do in iron.", "r²SCAN puts the magnetic metals Cr, Fe and Co too low in energy beside many of their compounds, so one that has been made can seem unstable, most of all where that element is among its competing phases.", "A partly filled 5f shell has several states in r²SCAN, and a calculation can end in one that is up to 0.1 eV per atom above the lowest, with another gap and another ranking of the magnetic orders. In our tests, r²SCAN's volumes for metals with moments on uranium, plutonium or americium ran from 6% too small to 15% too large.", "The moments on uranium and neptunium are the spins alone, without the orbital moment, which opposes the spin and is usually as large or larger. The real moments on uranium and neptunium, and their order, may be quite different, and in many such metals they vanish.", "The fillings of the 5f orbitals in these states weren't compared, so some of the difference between them may not be a coupling of the spins.", "In our tests r²SCAN made most magnetic metals' net moments too large, a few by over half. A weak moment can be several times too large, and even a large one may not be real."], "caution": "Some of these results are doubtful; see the notes after them.", "structure": {"cell": {"a": 6.468}, "sites": [["U", "4a", 0, 0, 0], ["Np", "4c", 0.25, 0.25, 0.25], ["Fe", "4b", 0.5, 0.5, 0.5], ["Ir", "4d", 0.75, 0.75, 0.75]], "relaxed_in": "r²SCAN", "starting_structure": "a calculated one from the Alexandria database"}, "values": {"magnetic_order": "ferrimagnetic", "kind_of_order_is_decided_in_this_method": true, "net_moment_μB_per_formula_unit": 2.02, "magnetisation_T": 0.35, "site_moments_μB": {"U": 1.21, "Np": 3.02, "Fe": -2.68, "Ir": -0.25}, "spin_polarisation_at_fermi_level_percent": 81, "with_spin_orbit": {"sizes_of_spin_moments_μB": {"U": 1.2, "Np": 2.87, "Fe": 2.63, "Ir": 0.23}, "net_spin_moment_μB_per_formula_unit": 1.95}, "without_it_on_the_same_k_points": {"sizes_of_spin_moments_μB": {"U": 1.21, "Np": 3.02, "Fe": 2.68, "Ir": 0.25}, "net_spin_moment_μB_per_formula_unit": 2.02}, "list_of_orders": [{"order": "the ground state's order (spins opposed in none of the Np–U pairs at 2.79 Å, all of the Fe–Np pairs at 2.79 Å and all of the Fe–U pairs at 3.23 Å)", "energy_meV_per_magnetic_atom": -196}, {"order": "spins opposed in 1/4 of the Np–U pairs at 2.79 Å, 3/4 of the Fe–Np pairs at 2.79 Å and half of the Fe–U pairs at 3.23 Å (0.9 μB on U)", "energy_meV_per_magnetic_atom": -87}, {"order": "spins opposed in half of the Np–U pairs at 2.79 Å, half of the Fe–Np pairs at 2.79 Å and all of the Fe–U pairs at 3.23 Å (0.9 μB on U)", "energy_meV_per_magnetic_atom": -81}, {"order": "parallel spins on Np and Fe with U opposed (0.7 μB on U and 2.0 μB on Np)", "energy_meV_per_magnetic_atom": 0}]}, "ground_state": {"method": "r²SCAN", "program": "dft", "energy_above_hull_meV_per_atom": 10}, "notes_on_the_results": {"notes": ["By their coarse meshes of k-points, the list's energies can be several meV off.", "Spins are opposed in all of the Fe–Np pairs at 2.80 Å and in none of the Np–U pairs at 2.80 Å.", "This is the lowest state found from nine collinear starts. The list's distances and energies, per U or Np or Fe atom, are from rougher runs with fewer k-points, on the structure relaxed from parallel spins. With the two compared states relaxed and with the full k-points, this state lies 197 meV per U or Np or Fe atom below the state whose large Np and Fe spins are parallel. The list leaves out further states, from −29 up.", "The minority spin has a gap of 0.37 eV, with the Fermi level within 0.05 eV of its lower edge. DFT can miss strong correlation in the 5f bands of uranium and neptunium, so the real states at the Fermi level may be quite different.", "Spin–orbit coupling takes the ground state's density of states at the Fermi level from 0.49 to 0.60 per eV per atom."]}}